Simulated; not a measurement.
{"material": "amorphous Zr₅₄Ni₄₆", "nominal_atomic_percent": {"Ni": 46.0, "Zr": 54.0}, "how_its_cells_were_made": "The learned potential PET-MAD-S 1.6 cooled 6 melts of about 100 atoms (starting temperature 1700 to 2100 K) at 14 to 16 K/ps, with its pressure corrected to DFT's, to 45% of their starting temperature, and then to 300 K in a few ps. VASP, in r²SCAN at one k-point, without spin, then relaxed each glass's atoms and volume at 0 K. So fast a quench leaves more disorder than a real glass has, and the composition may really crystallise or unmix.", "cell": "Number 1 of 6. One cell's values scatter about the glass's.", "atoms_in_the_cell": {"Ni": 46, "Zr": 54}, "structure": {"method": "A learned potential's quench, relaxed in r²SCAN by VASP.", "cubic_cell_side_angstrom": 11.958, "positions_angstrom": {"Ni": [[2.31, 8.82, 6.93], [10.92, 7.82, 4.1], [11.5, 8.72, 6.34], [8.6, 0.4, 7.05], [11.34, 2.63, 3.46], [10.33, 5.55, 9.92], [4.98, 5.08, 4.57], [6.37, 8.42, 10.48], [11.56, 3.34, 10.62], [8.6, 0.01, 1.82], [6.28, 11.81, 0.76], [6.0, 3.96, 9.51], [7.17, 10.9, 5.69], [3.79, 10.0, 2.98], [8.07, 1.1, 11.45], [10.87, 7.48, 1.45], [2.55, 0.21, 3.57], [10.52, 3.57, 8.39], [0.11, 9.24, 2.63], [4.97, 6.74, 0.84], [4.16, 2.99, 1.37], [3.49, 0.79, 5.95], [9.07, 6.64, 3.03], [6.33, 8.54, 5.9], [4.53, 4.71, 11.4], [6.78, 3.43, 4.53], [2.75, 5.86, 4.11], [3.45, 4.45, 8.98], [0.08, 3.94, 0.9], [5.2, 11.62, 7.67], [8.05, 4.97, 8.43], [10.1, 5.76, 4.96], [2.59, 6.78, 8.29], [1.84, 10.68, 1.51], [2.95, 8.19, 4.52], [10.68, 1.63, 6.85], [10.24, 10.15, 9.8], [4.88, 0.2, 3.7], [10.85, 10.34, 4.5], [10.25, 11.59, 0.04], [2.76, 0.65, 10.13], [9.64, 8.76, 7.98], [7.93, 3.37, 0.85], [5.0, 6.26, 9.05], [0.47, 11.22, 9.59], [1.47, 3.79, 4.2]], "Zr": [[4.29, 6.87, 6.37], [8.88, 8.87, 5.43], [5.77, 4.26, 7.07], [4.45, 8.92, 8.67], [10.12, 2.05, 1.0], [7.45, 5.99, 5.01], [0.91, 1.23, 5.25], [9.11, 3.74, 3.52], [5.08, 7.57, 3.37], [2.14, 8.03, 1.94], [3.99, 2.76, 3.93], [11.74, 9.54, 11.95], [6.23, 4.77, 2.08], [11.95, 5.56, 2.94], [0.34, 6.25, 11.6], [7.58, 10.3, 8.23], [1.51, 2.31, 2.11], [8.87, 3.49, 10.38], [6.72, 10.42, 3.11], [1.0, 6.78, 5.82], [11.55, 3.93, 5.94], [3.25, 6.86, 10.86], [0.69, 0.76, 11.58], [7.98, 10.4, 11.44], [0.74, 5.09, 8.72], [6.85, 5.88, 10.97], [5.19, 11.47, 10.27], [8.63, 3.21, 6.62], [3.75, 0.36, 1.09], [0.44, 8.44, 8.9], [9.53, 9.57, 2.23], [6.13, 1.28, 5.78], [9.5, 5.37, 0.79], [4.9, 9.34, 0.67], [1.4, 10.09, 4.74], [0.81, 1.95, 8.47], [10.07, 6.34, 7.36], [9.38, 7.77, 10.53], [2.66, 4.05, 6.47], [2.57, 9.99, 10.94], [2.36, 3.3, 11.08], [7.1, 1.54, 8.78], [7.46, 7.69, 1.36], [11.7, 11.81, 2.51], [7.16, 7.28, 7.99], [10.01, 0.77, 9.55], [6.71, 1.68, 2.51], [9.28, 0.45, 4.51], [4.06, 1.96, 8.4], [4.48, 10.24, 5.56], [5.79, 2.42, 11.45], [11.01, 11.04, 7.13], [2.95, 5.17, 1.7], [2.35, 11.21, 7.81]]}}, "density": {"method": "The volume that VASP's r²SCAN gave after the learned potential's quench.", "known_error": "Against 31 measured amorphous metals it was 3% high on average, and its root-mean-square error in a change was 9%.", "g_per_cm3": 7.41}, "resistivity": {"method": "Calculated by the Kubo–Greenwood formula, in r²SCAN without spin, by our plane-wave PAW DFT code, at 500 eV on a shifted 3×3×3 mesh. The formula's delta function is broadened to a half-width of 0.1 eV at 1/e of its height. The conductivity is averaged over the axes. The structure is VASP's relaxed one, with no thermal motion, so the temperature enters only by the Fermi function. Spin–orbit coupling, localisation beyond the cell, and a real sample's impurities, voids and surfaces are left out.", "known_error": "It narrowly missed our bar on 93 measured amorphous metals with under 40% of Mn, Fe and Co. It was about 10% low on average, and the root-mean-square error of the logarithm was 26% (32% among films), against 53% for one constant. By a split made afterwards, the 71 that are based on transition metals give 21% against 28%, with 83% of clearly different pairs in the right order, where our bar is 85%. All ten that measure over 300 µΩ cm came out at 0.4 to 0.7 of that. Only one of the 93 held nitrogen, and none was a boride or phosphide of an early transition metal.", "at_300_k_microohm_cm": 161.0, "at_other_broadenings_microohm_cm": {"0.05 eV": 170.0, "0.2 eV": 157.0, "0.4 eV": 152.0}, "notes_on_the_results": {"cautions": ["Among the checked alloys that were calculated at 100 to 200 µΩ cm, one constant did as well as this method (22%), so a small difference from another such alloy may not be real."]}}, "density_of_states": {"method": "Our sums over the same levels, in r²SCAN without spin, by our plane-wave PAW DFT code, each broadened by exp(−x²/s²) with s = 0.15 eV, and counting both spins.", "known_error": "It wasn't checked against measurements. A measured Sommerfeld coefficient is larger than the bare one, by the electrons' coupling to vibrations and spins.", "at_the_fermi_level_per_ev_and_atom": 0.93}, "run_times": ["r²SCAN ground state and Kubo–Greenwood sums in our DFT code (100 atoms): 329 s on 16 vCPUs (AMD EPYC)."]}